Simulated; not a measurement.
{"formula": "ZrAg", "space_group": "P4/nmm", "property": "relaxed structure and ground state", "method": {"name": "revPBE+D3", "program": "dft", "in_general": "The crystal is relaxed with density functional theory in a plane-wave PAW code, using revPBE+D3, with spin. That is revPBE, a GGA functional, with the D3(BJ) correction for dispersion forces. DFT starts from a learned potential's guess (PET-MAD or PET-OMat) where that lies near the starting structure, and from the starting structure too where the guess goes far. A few collinear magnetic orders are tried wherever a moment survives, and the relaxation keeps the starting symmetry unless such an order lowers it. All this is at 0 K, for perfectly ordered crystals, without zero-point energy, spin–orbit coupling or a Hubbard U."}, "values": {"volume_Å3_per_atom": 19.13, "density_g_per_cm3": 8.64, "formation_energy_eV_per_atom": -0.136, "band_gap_eV": 0.0, "magnetic_order": "none"}, "structure": {"origin_choice": 2, "cell": {"a": 3.426, "c": 6.519}, "sites": [["Zr", "2c", 0.25, 0.25, 0.1425], ["Ag", "2c", 0.25, 0.25, 0.6143]], "relaxed_in": "revPBE+D3", "starting_structure": "a measured one from the Crystallography Open Database", "before_relaxation": {"space_group": "P4/nmm", "origin_choice": 2, "cell": {"a": 3.468, "c": 6.603}, "sites": [["Zr", "2c", 0.25, 0.25, 0.145], ["Ag", "2c", 0.25, 0.25, 0.605]]}}, "measured": ["Measured at an unlisted temperature: a = 3.468 Å and c = 6.603 Å (Acta Chemica Scandinavica, 1952; COD 1509569). The relaxed volume is 3.6% smaller. In the measured cell, the relaxed fractional coordinates put every atom within 0.07 Å of its measured place."], "notes_on_the_results": {"notes": ["Relaxed ZrAg: space group P4/nmm, 4 atoms in the primitive cell, 19.13 Å³ per atom, 8.64 g/cm³", "Neighbours: Zr has 6 Ag (4 at 2.90, 1 at 3.08 and 1 at 3.44 Å) and 8 Zr (4 at 3.05 and 4 at 3.43 Å). Ag has 4 Ag at 2.84 Å and 6 Zr (4 at 2.90, 1 at 3.08 and 1 at 3.44 Å) [4 more Ag at 3.43 Å].", "Formation energy: −0.136 eV per atom, from hcp Zr (space group P6_3/mmc) and fcc Ag (space group Fm-3m).", "Magnetism: no moments. No lower state came from starting with parallel spins.", "Band gap (revPBE+D3): none, so it is a metal. The density of states at the Fermi level, averaged over about 0.1 eV, is 0.55 per eV per atom."]}, "run_times": {"this_calculation": ["revPBE+D3 single point, 4 runs (4 atoms): from 4 s (400 k-points, light settings) to 6 s (400 k-points, spin-polarised, light settings) on 4 vCPUs (AMD EPYC), summing to 20 s.", "revPBE+D3 relaxation, 2 runs (4 atoms): 10 s (486 k-points, 7 steps) and 19 s (2,744 k-points, 5 steps) on 4 vCPUs (AMD EPYC).", "revPBE+D3 single point with band energies (4 atoms, 576 k-points, bands at 270 k-points): 8 s on 4 vCPUs (AMD EPYC).", "s-dftd3, D3 dispersion energies at several volumes (4 atoms): 1 s on 4 vCPUs (Intel Xeon).", "Together these used 3.9 vCPU-minutes."]}}